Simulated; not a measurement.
{"formula": "Sc3GaC", "space_group": "Pm-3m", "property": "electric field gradients and quadrupole couplings", "method": {"name": "r²SCAN", "program": "dft", "known_error": "In our tests on 74 crystals, 83 quadrupole couplings of various elements lay typically 10% from the measured ones, and within 25% four times in five, though small ones can be far off."}, "notes": ["The gradients are for atoms at rest. Vzz is the tensor's principal value of largest size. A coupling is the size of eQVzz/h, for the isotope's tabulated quadrupole moment Q (Stone, IAEA, INDC(NDS)-0833, 2021)."], "caution": "The crystal's structure or ground state is in some doubt; see the notes after the results.", "structure": {"cell": {"a": 4.467}, "sites": [["Sc", "3c", 0, 0.5, 0.5], ["Ga", "1a", 0, 0, 0], ["C", "1b", 0.5, 0.5, 0.5]], "relaxed_in": "r²SCAN", "starting_structure": "a calculated one from the Materials Project"}, "values": {"sites": {"Sc": {"Vzz_1e21_V_per_m2": -11.1, "asymmetry": 0.0, "Vzz_axis": "along ⟨100⟩ (towards a neighbouring C)", "isotope": "45Sc", "quadrupole_coupling_size_MHz": 59.1, "highest_NQR_line_MHz": 12.7}, "Ga": {"Vzz_1e21_V_per_m2": 0.0}, "C": {"Vzz_1e21_V_per_m2": 0.0}}}, "ground_state": {"method": "r²SCAN", "program": "dft", "energy_above_hull_meV_per_atom": 0, "magnetic_order": "none"}, "notes_on_the_results": {"notes": ["The remaining notes are on the crystal's structure and ground state.", "The ground state's bands, in r²SCAN, touch or overlap only slightly, and that functional can close a real gap."]}, "run_times": {"this_property": ["r²SCAN single point with electric field gradients, 2 runs (5 atoms): 6 s (2,000 k-points) and 8 s (4,394 k-points) on 4 vCPUs (AMD EPYC)."]}}